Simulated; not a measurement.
{"formula": "K2CeU2Se6", "space_group": "C2/m", "property": "effective masses", "method": {"name": "r²SCAN+rVV10 without spin–orbit coupling or phonons, as the bare bands' conductivity masses, averaged over each edge's carriers at 300 K", "program": "The DFT code and BoltzTraP2 26.3.1", "known_error": "Our tests don't cover masses that fail their checks, or that are from a gap under 0.1 eV."}, "notes": ["Values are capped at 50 mₑ. A heavier mass is only rough, and the interpolation's noise can make it far too light.", "In reality an actinide's 5f bands are much changed by spin–orbit coupling and by correlation, which are left out, so the figures for any edge that is made of them are only a rough guide.", "The remaining notes are on the crystal's structure and ground state.", "r²SCAN leaves the 4f electron of trivalent Ce at the Fermi level, which can make an insulator a metal. A partly filled 4f shell has several states in r²SCAN, and a calculation can end in one that is up to 0.1 eV per atom above the lowest.", "A partly filled 5f shell has several states in r²SCAN, and a calculation can end in one that is up to 0.1 eV per atom above the lowest, with another gap and another ranking of the magnetic orders.", "The ground state's moments on uranium are the spins alone, without the orbital moments that spin–orbit coupling brings. The real moments on uranium, and their order, may be quite different, or they may vanish.", "r²SCAN puts the filled 5f levels of uranium too high and the empty ones too low, so the real gap may be much wider than r²SCAN's.", "r²SCAN+rVV10 can choose the wrong magnetic order, or give one to a crystal that really has none."], "caution": "Some of these results are doubtful; see the notes after them.", "structure": {"cell": {"a": 7.365, "b": 12.881, "c": 7.978, "beta": 107.64}, "sites": [["K", "4g", 0, 0.1647, 0], ["Ce", "2c", 0, 0, 0.5], ["U", "4h", 0, 0.3343, 0.5], ["Se", "4i", 0.2728, 0, 0.2912], ["Se", "8j", 0.2383, 0.1716, 0.7061]], "relaxed_in": "r²SCAN+rVV10", "starting_structure": "a calculated one from the Alexandria database"}, "values": {"electron_mass_mₑ": null, "hole_mass_mₑ": null}, "ground_state": {"method": "r²SCAN+rVV10", "program": "dft", "energy_above_hull_meV_per_atom": 23, "magnetic_order": "ferromagnetic", "kind_of_order_is_decided_in_this_method": false}, "notes_on_the_results": {"notes": ["Carrier masses, by BoltzTraP2 on the DFT code's bands in r²SCAN+rVV10 without spin–orbit coupling, whose gap is 0.09 eV. They are averaged over the carriers in all of a band edge's valleys at 300 K, with one relaxation time, and over magnetic domains. Below, k is in the reciprocal axes of the conventional cell. The figures in these notes are only a guide, and aren't given as values.", "Electrons, whose edge lies at the zone-boundary point k = (0, 1, 0.5): 0.83 mₑ along a, 1.16 along b and 44.5 normal to the ab plane, with a harmonic mean of 1.44. Their density-of-states mass, that of one band with both spins which would hold as many carriers as all their valleys do, is 1.97 mₑ. At the edge's own wavevector, the next band of its spin lies 0.77 eV higher. Among the states within 0.1 eV of the edge, that vertical distance falls to about 0.63 eV. The other spin's edge lies about 1.08 eV higher.", "Holes, whose edge lies at the zone-boundary point k = (0.5, 0.5, −0.5): 2.93 mₑ along a, 4.60 along b and 540 normal to the ab plane, with a harmonic mean of 5.35. Their density-of-states mass, that of one band with both spins which would hold as many carriers as all their valleys do, is 6.75 mₑ. At the edge's own wavevector, the next band of its spin lies 0.13 eV lower. Among the states within 0.1 eV of the edge, that vertical distance falls to about 0.03 eV. The other spin's edge lies about 1.82 eV lower.", "With a gap under 0.1 eV the masses are unsure, since a slight error in the levels could close it, or change a light mass greatly.", "The remaining notes are on the crystal's structure and ground state.", "The magnetic order is undecided, since an order that lay near or below parallel spins in rougher runs has no final run on this structure.", "A distortion to a lower symmetry strains the crystal by up to 0.4% and shifts atoms by up to 0.02 Å, which is averaged out in the structure that is given."]}, "run_times": {"this_property": ["r²SCAN+rVV10 single point with band energies, 6 runs (11 atoms, 294 k-points, spin-polarised): from 1.7 min (bands at 267 k-points) to 3.9 min (bands at 320 k-points) on 16 vCPUs, summing to 18 min.", "BoltzTraP2, band interpolation and Boltzmann transport (11 atoms, 7 bands, 623 irreducible k-points): 6 s on 4 vCPUs (AMD EPYC).", "Together these used 4.7 vCPU-hours."]}}